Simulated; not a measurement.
{"formula": "ZnSnF4", "space_group": "P-1", "property": "elastic stiffness", "method": {"name": "r²SCAN, from the stresses under strains of about 1% with the atoms relaxed, at 0 K", "program": "dft", "known_error": "In our tests of r²SCAN on semiconductors and insulators without moments, the bulk modulus was typically 6% from the measured one (167 crystals), and the shear modulus 4%, mostly too high (57)."}, "notes": ["The constants are the independent ones, in Voigt's notation, with x along a and y in the plane of a and b.", "The first three moduli are a polycrystal's, as Hill's means of Reuss's and Voigt's bounds, and they give the sound speeds and the Debye temperature. The hydrostatic bulk modulus is a single crystal's, in the limit of zero pressure. The minimum conductivity is Cahill's estimate of what vibrations alone would carry in the same solid fully disordered, at high temperature, and isn't the crystal's.", "An elastically stable crystal can still have unstable vibrations.", "The values leave out spin–orbit coupling.", "The remaining notes are on the crystal's structure and ground state.", "The gap of a halide in r²SCAN is typically 25 to 35% too narrow, by our tests."], "structure": {"cell": {"a": 5.021, "b": 5.444, "c": 6.663, "alpha": 72.8, "beta": 70.86, "gamma": 89.57}, "sites": [["Zn", "1a", 0, 0, 0], ["Zn", "1e", 0.5, 0.5, 0], ["Sn", "2i", 0.2309, 0.7327, 0.5659], ["F", "2i", 0.0203, 0.9731, 0.3089], ["F", "2i", 0.1816, 0.4533, 0.3058], ["F", "2i", 0.236, 0.3486, 0.88], ["F", "2i", 0.3481, 0.829, 0.8787]], "relaxed_in": "r²SCAN", "starting_structure": "a calculated one from the Alexandria database"}, "values": {"bulk_modulus_GPa": 35.7, "shear_modulus_GPa": 28.0, "young_modulus_GPa": 66.6, "poisson_ratio": 0.19, "elastically_stable": true, "elastic_constants_GPa": {"C11": 73.0, "C12": 21.4, "C13": 21.7, "C22": 76.2, "C23": 17.2, "C33": 69.3, "C44": 29.0, "C55": 35.2, "C66": 31.0, "C14": -4.2, "C15": 9.4, "C16": -4.7, "C24": 8.1, "C25": 7.1, "C26": 5.5, "C34": 1.9, "C35": 14.6, "C36": 1.6, "C45": -3.1, "C46": -2.7, "C56": -6.2}, "density_g_per_cm3": 5.28, "hydrostatic_bulk_modulus_GPa": 33.7, "bulk_modulus_bounds_GPa": [33.7, 37.7], "shear_modulus_bounds_GPa": [26.5, 29.6], "universal_anisotropy_index": 0.71, "bulk_over_shear_modulus": 1.27, "young_moduli_along_x_y_z_GPa": [59.4, 62.8, 56.5], "linear_compressibilities_along_x_y_z_per_TPa": [8.21, 9.73, 11.7], "longitudinal_sound_speed_km_per_s": 3.72, "transverse_sound_speed_km_per_s": 2.3, "mean_sound_speed_km_per_s": 2.54, "debye_temperature_K": 317, "minimum_lattice_thermal_conductivity_W_per_m_K": 0.81}, "ground_state": {"method": "r²SCAN", "program": "dft", "energy_above_hull_meV_per_atom": 19, "magnetic_order": "none"}, "run_times": {"this_property": ["r²SCAN relaxation in a fixed cell for the elastic constants, 13 runs (12 atoms, 120 k-points): from 8 s (1 step) to 15 s (5 steps) on 16 vCPUs (AMD EPYC), summing to 2.4 min."]}}